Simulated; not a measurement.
{"formula": "Tl3Dy2AcTe6", "space_group": "C2/m", "property": "refractive index and optical absorption", "method": {"name": "r²SCAN+rVV10 by independent particles, moved to HSE06's gap, without excitons, local fields, phonons or spin–orbit coupling", "program": "our DFT code", "known_error": "We have no test with 4f electrons held in the core, and in our tests on 54 other crystals with direct gaps over 1.2 eV, it missed the refractive index measured below the gap by 3% on average."}, "notes": ["If p, d or f levels of Tl and Te form a band edge, spin–orbit coupling mixes them, which can brighten a weak or forbidden transition, though not one that parity forbids, and can shrink the spread between polarisations. The 4f electrons of Dy are held in the core, so every transition from or to them is missing, and the real crystal can absorb light below these onsets.", "The onsets share the error of HSE06's gap. In our tests on six semiconductors with 4f electrons in the core, HSE06's gap was narrower than the measured one, mostly an edge of absorption, by 0.35 eV on average and by up to 0.6.", "Coordinates of k are in the reciprocal axes of the conventional cell.", "The remaining notes are on the crystal's structure and ground state.", "Dy is calculated as trivalent, with its 4f electrons held in the core, so their moment and levels are left out. Its PAW file is pslibrary's, regenerated with an added f projector that was set by agreement with VASP.", "Without spin–orbit coupling, a narrow gap in r²SCAN+rVV10 of a compound of Sb, Te, Hg or Tl can be too wide as well as too narrow.", "With spin–orbit coupling a gap in r²SCAN+rVV10 is usually too narrow, so it needn't be nearer the real one than the gap without.", "The ground state's values with spin–orbit coupling are our DFT code's without it, plus the changes that VASP finds in r²SCAN, since our DFT code can't add it with our PAW files that hold 4f electrons in the core."], "caution": "Some of these results are doubtful; see the notes after them.", "values": {"refractive_index_at_long_wavelengths": 2.94, "electronic_permittivity": 8.65, "refractive_index_at_589_nm": 3.41, "refractive_index_at_589_nm_by_polarisation": {"along b": 3.38, "at 8° from a": 3.38, "nearly perpendicular to the ab plane": 3.45}, "birefringence_at_long_wavelengths": 0.051, "birefringence_at_589_nm": 0.066, "abbe_number": null, "onset_of_direct_absorption_at_1_per_μm_eV": 2.31, "onset_above_band_gap_eV": 1.11, "onset_of_direct_absorption_at_10_per_μm_eV": 2.88, "direct_absorption_at_589_nm_per_μm": 0.066, "efficiency_of_an_ideal_solar_cell_0.5_μm_thick_by_direct_absorption_percent": 7.6}, "structure": {"cell": {"a": 7.856, "b": 13.578, "c": 8.473, "beta": 107.97}, "sites": [["Tl", "2a", 0, 0, 0], ["Tl", "4g", 0, 0.3398, 0], ["Dy", "4h", 0, 0.1675, 0.5], ["Ac", "2d", 0, 0.5, 0.5], ["Te", "4i", 0.2186, 0, 0.7163], ["Te", "8j", 0.251, 0.3234, 0.7225]], "relaxed_in": "r²SCAN+rVV10", "starting_structure": "a calculated one from the Alexandria database"}, "ground_state": {"method": "r²SCAN+rVV10", "program": "our DFT code", "energy_above_hull_meV_per_atom": 18, "magnetic_order_without_4f_moments": "none"}, "notes_on_the_results": {"notes": ["Every transition is moved up by 0.22 eV, which makes the least direct gap 1.84 eV, as in HSE06. The band gap in HSE06 is 1.20 eV, and without phonons nothing is absorbed between the two.", "The transition across r²SCAN+rVV10's least direct gap, at a point near k = (0, 0.09, 0.5), is weak: its Kane energy 2|p|²/m is 0.06 eV, as a mean over polarisations. The first transition at that point whose mean Kane energy is 1 eV or more lies 1.10 eV higher.", "Direct absorption that is under 1 per μm, but can still matter in a thick piece, begins at the least direct gap of 1.84 eV.", "Some polarisation reaches 1 per μm at 2.28 eV, and at 2.37 eV all of them do, a spread of 0.09 eV. The first polarisation lies at 42° from c and the last along b, 90° apart.", "Up to 9 eV, the mean ε₂, smoothed by 0.1 eV, has a peak of 18 at 4.3 eV.", "Light of 589 nm lies above the direct gap, so the index there is the real part of a complex one, which we haven't tested and which can change fast with the wavelength. The mean index rises by 0.4937 from 656 to 486 nm, for an Abbe number of 4.9, which doesn't count, since the crystal absorbs at or near those wavelengths.", "Sunlight (AM1.5G) offers 39.8 mA/cm² above the band gap of 1.20 eV, of which a film 500 nm thick on a mirror, with no reflection at its front, absorbs 9.4 by direct transitions. With only the radiative loss of a perfect absorber with that gap, a film's efficiency would be 7.6%. With so indirect a gap a real film also absorbs with a phonon's help, as silicon does, and could be far more efficient.", "Spin–orbit coupling, which is left out, narrows the least direct gap by an estimated 0.22 eV, and may move the onsets by as much. The absorption at 589 nm could then be much stronger.", "The remaining notes are on the crystal's structure and ground state.", "The ground state's band edges weren't searched for again with spin–orbit coupling, so its gap with that may be too wide."]}, "run_times": {"this_property": ["Our DFT code, HSE06 single point with band energies (12 atoms, 30 k-points, bands at 8 k-points): 12 min on 32 vCPUs (Intel Xeon).", "Our DFT code, r²SCAN+rVV10 single point with independent-particle optics, 2 runs (12 atoms, 36 k-points): 1.7 min (1 k-point for the optics, 47 empty bands) and 28 min (96 empty bands, k·p interpolation between the k-points) on 4 vCPUs (Intel Xeon).", "Together these used 8.3 vCPU-hours."]}}